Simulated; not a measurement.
{"formula": "La6SbSe3S2", "space_group": "C2/m", "property": "electric field gradients and quadrupole couplings", "method": {"name": "r²SCAN+rVV10", "program": "dft", "known_error": "In our tests on 74 crystals, 83 quadrupole couplings of various elements lay typically 10% from the measured ones, and within 25% four times in five, though small ones can be far off."}, "notes": ["The gradients are for atoms at rest. Vzz is the tensor's principal value of largest size. A coupling is the size of eQVzz/h, for the isotope's tabulated quadrupole moment Q (Stone, IAEA, INDC(NDS)-0833, 2021). A site's number counts its element's sites in the structure's order.", "Spin–orbit coupling is left out, which can move the gradients at and beside Sb. In our tests it moved some heavy elements' by next to nothing, and Bi's in Bi₂Se₃ by over half."], "caution": "Some of these results are doubtful; see the notes after them.", "structure": {"cell": {"a": 18.783, "b": 4.309, "c": 8.623, "beta": 103.5}, "sites": [["La", "4i", 0.1713, 0, 0.0976], ["La", "4i", 0.1707, 0, 0.5746], ["La", "4i", 0.494, 0, 0.7375], ["Sb", "2a", 0, 0, 0], ["Se", "2c", 0, 0, 0.5], ["Se", "4i", 0.3368, 0, 0.1688], ["S", "4i", 0.3315, 0, 0.6646]], "relaxed_in": "r²SCAN+rVV10", "starting_structure": "a calculated one from the Alexandria database"}, "values": {"sites": {"La1": {"Vzz_1e21_V_per_m2": -5.52, "asymmetry": 0.12, "isotope": "139La", "quadrupole_coupling_size_MHz": 27.5, "highest_NQR_line_MHz": 5.88}, "La2": {"Vzz_1e21_V_per_m2": 0.88, "asymmetry": 0.58, "isotope": "139La", "quadrupole_coupling_size_MHz": 4.39, "highest_NQR_line_MHz": 0.907}, "La3": {"Vzz_1e21_V_per_m2": 5.69, "asymmetry": 0.24, "isotope": "139La", "quadrupole_coupling_size_MHz": 28.3, "highest_NQR_line_MHz": 6.04}, "Sb": {"Vzz_1e21_V_per_m2": 1.11, "asymmetry": 0.15, "Vzz_axis": "along a", "isotope": "121Sb", "quadrupole_coupling_size_MHz": 14.6, "highest_NQR_line_MHz": 4.36}, "Se1": {"Vzz_1e21_V_per_m2": 3.67, "asymmetry": 0.44}, "Se2": {"Vzz_1e21_V_per_m2": -2.13, "asymmetry": 0.34}, "S": {"Vzz_1e21_V_per_m2": -0.63, "asymmetry": 0.26, "isotope": "33S", "quadrupole_coupling_size_MHz": 1.05, "highest_NQR_line_MHz": 0.532}}}, "ground_state": {"method": "r²SCAN+rVV10", "program": "dft", "energy_above_hull_meV_per_atom": 31, "magnetic_order": "none"}, "notes_on_the_results": {"notes": ["At Sb, a coarser mesh of k-points changes the gradient by 15%.", "By Löwdin's projections, Sb's p orbital along the axis of Vzz holds 1.28 electrons, and the two across it 1.27 each on average. These counts move charge from anions to cations, so they compare only between sites with like neighbours, and to about 0.03 electron. In our tests an imbalance of under 0.2 electron followed the gradient poorly.", "At La1, La2, La3, Se1, Se2 and S, a coarser mesh of k-points may change the gradient by up to a quarter, or by 0.04 × 10²¹ V/m² where it is small."]}, "run_times": {"this_property": ["r²SCAN+rVV10 single point with electric field gradients, 2 runs (12 atoms): 20 s (288 k-points) and 28 s (600 k-points) on 16 vCPUs (AMD EPYC).", "r²SCAN+rVV10 single point (12 atoms, 288 k-points): 30 s on 16 vCPUs (AMD EPYC).", "Together these used 21 vCPU-minutes."]}}